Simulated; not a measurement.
{"formula": "SmCoGa5", "space_group": "P4/mmm", "property": "surface energy and work function", "of": {"face": "(1 0 1)", "termination": "half a plane of Sm, with Ga at 0.66 Å beneath it as cut"}, "method": {"name": "r²SCAN on a slab", "program": "our DFT code", "known_error": "In our r²SCAN tests, work functions were 0.2 eV too low on average and up to 0.7 (37 faces of 16 crystals), and five elements' mean surface energies within 21% of measurement; compounds' are untested."}, "notes": ["The slab has no spin, so any moment that Co would take up at the face is left out.", "The surface stress is rough: in our test on one face of a metal, it went from 0.8 to 1.9 N/m with the mesh and the thickness.", "The cut leaves half of one plane on each side, and a face that ends in a whole plane can have very different values.", "The cut breaks 20.7 Ga–Ga (2.53 to 3.01 Å), 17.7 Sm–Ga (2.98 to 3.01 Å) and 5.9 Co–Ga (2.46 Å) bonds per nm², for the two new faces together.", "The slab is bare and stoichiometric. A learned potential (PET-OMat) chose its cut and starting positions, from which r²SCAN relaxed it. A reconstruction may have been missed, and no other thickness was tried.", "The remaining notes are on the crystal's structure and ground state.", "Sm is calculated as trivalent, with its 4f electrons held in the core, so their moment and levels are left out. Its PAW file is pslibrary's, regenerated with an added f projector that was set by agreement with VASP.", "r²SCAN puts the magnetic metals Cr, Fe and Co too low in energy beside many of their compounds, so one that has been made can seem unstable, most of all where that element is among its competing phases."], "values": {"surface_energy_J_per_m2": 1.35, "work_function_eV": 3.46, "tensile_surface_stress_averaged_over_directions_N_per_m": 1.6, "outer_atoms_move_out_from_slab_middle_A": {"Sm": -0.03}}, "structure": {"cell": {"a": 4.216, "c": 6.839}, "sites": [["Sm", "1a", 0, 0, 0], ["Co", "1b", 0, 0, 0.5], ["Ga", "1c", 0.5, 0.5, 0], ["Ga", "4i", 0, 0.5, 0.3147]], "relaxed_in": "r²SCAN", "starting_structure": "a calculated one from the Materials Project", "slab": {"atoms": 56, "thickness_A": 14.4, "surface_cell": {"a": 4.22, "b": 16.07, "gamma": 90.0}}}, "ground_state": {"method": "r²SCAN", "program": "our DFT code", "energy_above_hull_meV_per_atom": 8, "magnetic_order_without_4f_moments": "none"}, "notes_on_the_results": {"notes": ["Another cut of this face gives 1.36 J/m², as the mean of its two sides."]}, "run_times": {"this_property": ["The learned potential PET-OMat, first guess at the structure, which DFT may not use (7 atoms): 7 s on 4 vCPUs (Intel Xeon).", "The learned potential PET-OMat, screening and relaxations of candidate slabs, 3 runs (at most 112 atoms): from 44 s (1 face) to 3.6 min (13 faces) on 16 vCPUs, summing to 5.2 min.", "Our DFT code, r²SCAN relaxation in a fixed cell, 5 runs (cell with vacuum): from 19 s (14 atoms, 81 k-points, 4 steps) to 3.0 min (56 atoms, 30 k-points, 6 steps) on 16 vCPUs (Intel Xeon), summing to 9.9 min.", "Our DFT code, r²SCAN single point, 4 runs: from 35 s (7 atoms, 1,690 k-points) to 1.9 min (14 atoms, 169 k-points, cell with vacuum) on 4 vCPUs (Intel Xeon), summing to 5.0 min.", "Our DFT code, r²SCAN single point, 6 runs: from 26 s (14 atoms, 896 k-points) to 3.0 min (56 atoms, 56 k-points, cell with vacuum) on 16 vCPUs, summing to 7.6 min.", "Together these used 6.4 vCPU-hours.", "These runs were for 5 cuts of its faces together."]}}